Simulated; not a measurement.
{"series": "dissociative adsorption, as the cover of the other sites changes (reaction: SiH₂I₂(g) → SiH₂I* + I*; crystal: Si; face: (001)-2×1; at the two atoms of one dimer (bare Si and bare Si))", "what_changes": "the cover of the other sites", "about": "These values are gathered from the members' own records, and the series may have further members that aren't given here. A pair of members is compared in the methods that have both. The methods disagree on it if two put it in opposite orders, each by more than any stated margin, and it's otherwise too close to tell if one is within that margin. Signs are counted likewise. A percentage is null where the mean size is within the margin. Agreement between methods doesn't show that they're right.", "quantities": [{"quantity": "the adsorption energy, in eV", "methods_and_checks": ["Plane-wave PAW DFT on slabs in the DFT code, with no zero-point terms. A learned potential proposed the structures, r²SCAN+rVV10 converged them, and any other method is a single point on those. This sort of step missed our check against measurements. Against 3 measured activation energies of hydrides' and HCl's sticking on Si(001) and Ge(001), with zero-point terms added and the lowest of our mechanisms for each, r²SCAN+rVV10 was off by 0.33 eV on average (98% of their mean size), and too low in each. On the same structures the error was 0.26 eV (77%) in HSE06-D3(BJ), 0.21 eV (62%) in rev-vdW-DF2, 0.19 eV (57%) in RPBE. An apparent activation energy of sticking is only a rough measure of the saddle's energy from the gas. RPBE has no dispersion term, so can put a state that dispersion binds, as it does a large adsorbed molecule, far too high. The methods' agreement is therefore also counted without it. A value “on a cluster” is a hybrid's on the slab, corrected to the named method on a cluster that is cut from it, and so isn't independent of that hybrid's."], "members": [{"member": "Cl", "r²SCAN+rVV10": -0.94, "HSE06-D3(BJ)": -1.24, "rev-vdW-DF2": -0.93, "RPBE": -0.1, "ωB97M-V on a cluster": -1.11}, {"member": "H", "r²SCAN+rVV10": -0.66, "HSE06-D3(BJ)": -0.91, "rev-vdW-DF2": -0.65, "RPBE": 0.0, "ωB97M-V on a cluster": -0.81}], "agreement": {"margin": 0.03, "all methods but RPBE and ωB97M-V on a cluster": {"on_each_member's_sign": {"agree": 2, "disagree": 0}, "on_each_pair's_order": {"agree": 1, "disagree": 0}}, "all methods": {"on_each_member's_sign": {"agree": 1, "disagree": 0, "too_close_to_tell": 1}, "on_each_pair's_order": {"agree": 1, "disagree": 0}}, "HSE06-D3(BJ) against r²SCAN+rVV10": {"on_each_member's_sign": {"agree": 2, "disagree": 0}, "on_each_pair's_order": {"agree": 1, "disagree": 0}, "mean_difference": -0.275, "mean_absolute_difference_as_percent_of_the_mean_size": 34.4, "mean_absolute_difference_in_changes_between_members_as_percent_of_their_mean_size": 17.9}, "rev-vdW-DF2 against r²SCAN+rVV10": {"on_each_member's_sign": {"agree": 2, "disagree": 0}, "on_each_pair's_order": {"agree": 1, "disagree": 0}, "mean_difference": 0.01, "mean_absolute_difference_as_percent_of_the_mean_size": 1.2, "mean_absolute_difference_in_changes_between_members_as_percent_of_their_mean_size": 0.0}, "RPBE against r²SCAN+rVV10": {"on_each_member's_sign": {"agree": 1, "disagree": 0, "too_close_to_tell": 1}, "on_each_pair's_order": {"agree": 1, "disagree": 0}, "mean_difference": 0.75, "mean_absolute_difference_as_percent_of_the_mean_size": 93.8, "mean_absolute_difference_in_changes_between_members_as_percent_of_their_mean_size": 64.3}, "ωB97M-V on a cluster against r²SCAN+rVV10": {"on_each_member's_sign": {"agree": 2, "disagree": 0}, "on_each_pair's_order": {"agree": 1, "disagree": 0}, "mean_difference": -0.16, "mean_absolute_difference_as_percent_of_the_mean_size": 20.0, "mean_absolute_difference_in_changes_between_members_as_percent_of_their_mean_size": 7.1}}}, {"quantity": "the reaction energy, in eV", "methods_and_checks": ["Plane-wave PAW DFT on slabs in the DFT code, with no zero-point terms. A learned potential proposed the structures, r²SCAN+rVV10 converged them, and any other method is a single point on those. This sort of step missed our check against measurements. Against 3 measured activation energies of hydrides' and HCl's sticking on Si(001) and Ge(001), with zero-point terms added and the lowest of our mechanisms for each, r²SCAN+rVV10 was off by 0.33 eV on average (98% of their mean size), and too low in each. On the same structures the error was 0.26 eV (77%) in HSE06-D3(BJ), 0.21 eV (62%) in rev-vdW-DF2, 0.19 eV (57%) in RPBE. An apparent activation energy of sticking is only a rough measure of the saddle's energy from the gas. RPBE has no dispersion term, so can put a state that dispersion binds, as it does a large adsorbed molecule, far too high. The methods' agreement is therefore also counted without it. A value “on a cluster” is a hybrid's on the slab, corrected to the named method on a cluster that is cut from it, and so isn't independent of that hybrid's."], "members": [{"member": "Cl", "r²SCAN+rVV10": -2.5, "HSE06-D3(BJ)": -2.81, "rev-vdW-DF2": -2.29, "RPBE": -1.16, "ωB97M-V on a cluster": -2.67}, {"member": "H", "r²SCAN+rVV10": -2.77, "HSE06-D3(BJ)": -3.06, "rev-vdW-DF2": -2.59, "RPBE": -1.82, "ωB97M-V on a cluster": -2.94}], "agreement": {"margin": 0.03, "all methods but RPBE and ωB97M-V on a cluster": {"on_each_member's_sign": {"agree": 2, "disagree": 0}, "on_each_pair's_order": {"agree": 1, "disagree": 0}}, "all methods": {"on_each_member's_sign": {"agree": 2, "disagree": 0}, "on_each_pair's_order": {"agree": 1, "disagree": 0}}, "HSE06-D3(BJ) against r²SCAN+rVV10": {"on_each_member's_sign": {"agree": 2, "disagree": 0}, "on_each_pair's_order": {"agree": 1, "disagree": 0}, "mean_difference": -0.3, "mean_absolute_difference_as_percent_of_the_mean_size": 11.4, "mean_absolute_difference_in_changes_between_members_as_percent_of_their_mean_size": 7.4}, "rev-vdW-DF2 against r²SCAN+rVV10": {"on_each_member's_sign": {"agree": 2, "disagree": 0}, "on_each_pair's_order": {"agree": 1, "disagree": 0}, "mean_difference": 0.195, "mean_absolute_difference_as_percent_of_the_mean_size": 7.4, "mean_absolute_difference_in_changes_between_members_as_percent_of_their_mean_size": 11.1}, "RPBE against r²SCAN+rVV10": {"on_each_member's_sign": {"agree": 2, "disagree": 0}, "on_each_pair's_order": {"agree": 1, "disagree": 0}, "mean_difference": 1.15, "mean_absolute_difference_as_percent_of_the_mean_size": 43.5, "mean_absolute_difference_in_changes_between_members_as_percent_of_their_mean_size": 144.4}, "ωB97M-V on a cluster against r²SCAN+rVV10": {"on_each_member's_sign": {"agree": 2, "disagree": 0}, "on_each_pair's_order": {"agree": 1, "disagree": 0}, "mean_difference": -0.17, "mean_absolute_difference_as_percent_of_the_mean_size": 6.5, "mean_absolute_difference_in_changes_between_members_as_percent_of_their_mean_size": 0.0}}}]}